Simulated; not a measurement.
{"formula": "MnSnTeO6", "space_group": "P321", "property": "effective masses", "method": {"name": "r²SCAN+U without spin–orbit coupling or phonons, as the bare bands' conductivity masses, averaged over each edge's carriers at 300 K", "program": "The DFT code and BoltzTraP2 26.3.1"}, "notes": ["A carrier's mass is the harmonic mean over directions.", "The distance to the next band is the least at one k-point, among the states within 0.1 eV of the edge.", "The masses are averaged over magnetic domains.", "A density-of-states mass is that of one band with both spins which would hold as many carriers.", "The moments are held in their order, which a real crystal may have lost at 300 K. Another order, even of nearly the same energy, can halve or double a heavy mass.", "These masses can depend strongly on the U, and with the same U two codes differed by a quarter in one of our tests. Real carriers in such a crystal may hop as small polarons, which are left out.", "The remaining notes are on the crystal's structure and ground state.", "In our tests on oxides of divalent Mn or Ni, the gap in r²SCAN with a U was mostly too narrow, by up to 1.8 eV.", "r²SCAN+U can choose the wrong magnetic order, or give one to a crystal that really has none."], "caution": "Some of these results are doubtful; see the notes after them.", "structure": {"cell": {"a": 8.827, "c": 4.809}, "sites": [["Mn", "3e", 0.3722, 0, 0], ["Sn", "3f", 0.7006, 0, 0.5], ["Te", "1a", 0, 0, 0], ["Te", "2d", "1/3", "2/3", 0.4913], ["O", "6g", 0.0951, 0.2073, 0.2249], ["O", "6g", 0.1254, 0.5908, 0.2712], ["O", "6g", 0.2243, 0.4548, 0.7144]], "relaxed_in": "r²SCAN+U (U = 1.7 eV on Mn)", "starting_structure": "a calculated one from the Open Quantum Materials Database"}, "values": {"electron_mass_mₑ": 0.32, "electron_masses_by_direction_mₑ": {"in the ab plane": 0.3, "along c": 0.36}, "electron_density_of_states_mass_mₑ": 0.2, "effective_density_of_conduction_states_at_300_K_per_cm3": 2.3e+18, "conduction_bottom_at": "Γ", "distance_to_the_next_conduction_band_of_its_spin_eV": 2.06, "distance_to_the_conduction_bottom_of_the_other_spin_eV": 0.08, "hole_mass_mₑ": 6.8, "hole_masses_by_direction_mₑ": {"in the ab plane": 5.0, "along c": 23}, "hole_density_of_states_mass_mₑ": 5.4, "effective_density_of_valence_states_at_300_K_per_cm3": 3.1e+20, "valence_top_at": "Γ", "distance_to_the_next_valence_band_of_its_spin_eV": 0.03, "distance_to_the_valence_top_of_the_other_spin_eV": 0.21}, "ground_state": {"method": "r²SCAN+U", "program": "dft", "energy_above_hull_meV_per_atom": 0, "magnetic_order": "ferrimagnetic", "kind_of_order_is_decided_in_this_method": false}, "notes_on_the_results": {"notes": ["The gap of these bands, 1.15 eV, is well under HSE06's, 2.05, so their edges may be other states than the real ones, or have other shapes.", "The remaining notes are on the crystal's structure and ground state.", "The magnetic order is undecided, since the lowest states are too close to rank with confidence.", "The gap depends on the order: in r²SCAN+U and on the same k-points, another state, with opposed spins and no net moment, has a gap that is 0.23 eV wider."], "on_the_method": {"known_error": "We have no test on magnets or on bands as narrow as its holes', whose masses depend strongly on the functional and the U, and whose real carriers often hop as small polarons."}}, "run_times": {"this_property": ["r²SCAN+U single point with band energies, 7 runs (27 atoms, 144 k-points, spin-polarised): from 43 s (bands at 1 k-point) to 4.0 min (bands at 320 k-points) on 16 vCPUs (AMD EPYC), summing to 16 min.", "BoltzTraP2, band interpolation and Boltzmann transport (27 atoms, 8 bands, 590 irreducible k-points): 29 s on 4 vCPUs (Intel Xeon).", "Together these used 4.3 vCPU-hours."]}}